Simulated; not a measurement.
{"formula": "Zr2Pd2InBi", "space_group": "I-42d", "property": "lattice thermal conductivity", "of": {"temperature_K": 600}, "method": {"name": "the phonons' Boltzmann equation with three-phonon, four-phonon and isotope scattering, and wave-like tunnelling between branches, on forces from r²SCAN", "program": "The DFT code, phono3py 4.13 and FourPhonon 1.3, with our own scripts for the force constants", "known_error": "In our test of r²SCAN near 300 K on 44 crystals that are bonded in three dimensions, it lay typically 13% above single crystals' measured values and 50% above polycrystals', and one in ten was off by a factor of 2."}, "notes": ["The crystal is taken as perfectly ordered, and any mixing of its elements on one kind of site, as in a solid solution, would usually lower the conductivity, and greatly if their masses differ widely.", "The conductivity is a mean over directions, for the perfect lattice as it is at 0 K, whether or not that survives to this temperature.", "The force constants were fitted to the forces in 118 randomly displaced supercells, with Born charges found by perturbation theory with r²SCAN.", "The strongest bonds set the cubic forces' share, which says little of a loosely held atom.", "The carriers' medians are weighted by the heat that each mode carries, and that of the free path needn't be the product of the other two. These medians follow whichever modes still carry the heat, so more scattering can raise them.", "Branches are counted from the lowest at each wavevector.", "The phonons' mesh has 810 wavevectors, and a listed mode's share of the heat is that of all its equivalent wavevectors together. The modes nearest Γ also stand for the longer waves that the mesh misses, so their shares, and those of the lowest frequencies, depend on the mesh.", "Tunnelling between branches is in the conductivity, and is left out of the shares of the heat and of the medians.", "Wavevectors q are in the reciprocal axes of the conventional cell.", "The vibrations are calculated without spin–orbit coupling, which can shift them with such heavy atoms.", "The remaining notes are on the crystal's structure and ground state.", "Without spin–orbit coupling, the gap in r²SCAN of a compound of Pb, Bi or Po can be far wider than the real one, as it is in PbTe and Bi₂Te₃."], "structure": {"cell": {"a": 6.414, "c": 12.87}, "sites": [["Zr", "8c", 0, 0, 0.2447], ["Pd", "8d", 0.247, 0.25, 0.125], ["In", "4a", 0, 0, 0], ["Bi", "4b", 0, 0, 0.5]], "relaxed_in": "r²SCAN", "starting_structure": "a calculated one from the Open Quantum Materials Database"}, "values": {"conductivity_W_per_m_K": 3.7, "conductivity_by_axis_W_per_m_K": {"a": 3.8, "b": 3.8, "c": 3.7}, "isotopically_pure_conductivity_W_per_m_K": 3.8, "conductivity_in_100_nm_grains_W_per_m_K": 2.3, "conductivity_by_axis_within_one_100_nm_grain_W_per_m_K": {"a": 2.3, "b": 2.3, "c": 2.2}, "frequency_below_which_heat_is_carried_in_100_nm_grains_cm-1": {"50%": 54, "90%": 136}, "percent_of_heat_by_the_lowest_three_branches_in_100_nm_grains": 76, "lattice_thermal_diffusivity_mm2_per_s": 2.0, "isochoric_heat_capacity_MJ_per_m3_K": 1.86, "heat_carriers": {"median_free_path_nm": 50, "median_speed_km_per_s": 2.3, "median_lifetime_ps": 16, "percent_of_heat_capacity_that_carries_half_the_heat": 0.64}, "frequency_below_which_heat_is_carried_cm-1": {"50%": 41, "90%": 97}, "percent_of_heat_by_frequency_cm-1": {"0 to 20": 16, "20 to 40": 33, "40 to 60": 24, "60 to 80": 15, "80 to 100": 3, "100 to 120": 2, "120 to 140": 1, "140 to 160": 3, "over 160": 3}, "percent_of_heat_by_branch": {"1": 26, "2": 27, "3": 32, "4": 2, "5": 1, "6": 1, "7 to 36": 12}, "modes_that_carry_the_most_heat": [{"branch": 3, "at": "q = (1/9, 0, 0)", "equivalent_wavevectors": 4, "frequency_cm-1": 26, "speed_km_per_s": 4.4, "lifetime_ps": 64, "percent_of_heat": 5.2}, {"branch": 3, "at": "q = (1/9, 0, 1/5)", "equivalent_wavevectors": 8, "frequency_cm-1": 35, "speed_km_per_s": 4.4, "lifetime_ps": 33, "percent_of_heat": 4.4}, {"branch": 2, "at": "q = (1/9, 0, 0)", "equivalent_wavevectors": 4, "frequency_cm-1": 14, "speed_km_per_s": 2.5, "lifetime_ps": 130, "percent_of_heat": 3.3}, {"branch": 1, "at": "q = (1/9, 0, 0)", "equivalent_wavevectors": 4, "frequency_cm-1": 14, "speed_km_per_s": 2.4, "lifetime_ps": 130, "percent_of_heat": 3.3}, {"branch": 3, "at": "q = (0, 0, 1/5)", "equivalent_wavevectors": 2, "frequency_cm-1": 23, "speed_km_per_s": 4.3, "lifetime_ps": 90, "percent_of_heat": 3.0}, {"branch": 2, "at": "q = (1/9, 0, 1/5)", "equivalent_wavevectors": 8, "frequency_cm-1": 19, "speed_km_per_s": 2.4, "lifetime_ps": 74, "percent_of_heat": 3.0}, {"branch": 3, "at": "q = (1/9, 1/9, 1/5)", "equivalent_wavevectors": 8, "frequency_cm-1": 44, "speed_km_per_s": 4.3, "lifetime_ps": 26, "percent_of_heat": 3.0}, {"branch": 1, "at": "q = (1/9, 0, 1/5)", "equivalent_wavevectors": 8, "frequency_cm-1": 17, "speed_km_per_s": 2.2, "lifetime_ps": 70, "percent_of_heat": 2.3}], "heat_capacity_weighted_anharmonic_linewidth_percent_of_frequency": 1.4, "cubic_forces_at_classical_thermal_displacements_percent_of_harmonic": 21, "four_phonon_percent_of_heat_carrying_phonons_scattering": 6, "tunnelling_percent_of_conductivity": 5}, "ground_state": {"method": "r²SCAN", "program": "dft", "energy_above_hull_meV_per_atom": 0, "magnetic_order": "none"}, "notes_on_the_results": {"notes": ["The conductivity would be 7% higher without four-phonon scattering, and 1% lower in the relaxation-time approximation.", "Our own correction for the longest sound waves, which phono3py's mesh samples poorly, gives 14% of the conductivity.", "The grains' walls are taken to scatter every phonon. The conductivity in grains includes 0.20 W/(m K) of tunnelling, which was calculated again with the walls' scattering added to the modes' widths. The values by axis within one grain include tunnelling.", "Tunnelling isn't calculated again for the mean values without four-phonon scattering and with one isotope of each element, but is held at 0.20 W/(m K).", "By the fitted force constants, the lowest optical mode at Γ is 82 cm⁻¹, moving the atoms mostly perpendicular to c, with 74% of its kinetic energy on Bi and 18% on Pd; and the lowest mode of the waves that double the cell, at the zone-boundary point q = (0, 0, 1), is 57 cm⁻¹, moving the atoms mostly perpendicular to c, with 39% of its kinetic energy on Bi, 29% on Pd, 18% on Zr and 15% on In. A mode can be low because its atoms are heavy, so these shares needn't show which atom is held most loosely.", "A separate calculation of its harmonic spectrum, by frozen waves, found no imaginary mode at its own wavevectors."]}, "run_times": {"this_property": ["Drawing of randomly displaced supercells: 1 s on 4 vCPUs (AMD EPYC).", "r²SCAN single point, 122 runs: from 16 s (36 atoms, 16 k-points) to 2.8 min (60 atoms, 60 k-points) on 16 vCPUs, summing to 90 min.", "r²SCAN DFPT permittivity and Born charges with their ground state (12 atoms, 147 k-points, further k-points of its own for the field's response): 74 s on 16 vCPUs (AMD EPYC).", "phono3py and FourPhonon, phonon Boltzmann transport with three-phonon scattering and randomly sampled four-phonon processes, after a fit of force constants to given forces (12 atoms, 810 three-phonon q-points): 4.0 min on 16 vCPUs (AMD EPYC).", "Together these used 25 vCPU-hours."]}}